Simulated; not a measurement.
{"formula": "W6Mo5Mn", "space_group": "P-1", "property": "altermagnetism and spin splitting", "method": {"name": "r²SCAN", "program": "dft", "known_error": "Its classing of a given order agreed with a second analysis for all 137 antiferromagnets in our tests, so it is as sure as the calculated order and structure."}, "notes": ["In the calculated order, spins are opposed in all of the Mn–Mn pairs at 5.22 Å and in none at 5.45 Å. The real crystal's pattern can be another.", "The values leave out spin–orbit coupling.", "The remaining notes are on the crystal's structure and ground state.", "r²SCAN can give a metal moments that are too large, or that the real one lacks, and can choose the wrong order."], "structure": {"cell": {"a": 5.224, "b": 5.452, "c": 6.859, "alpha": 82.49, "beta": 78.03, "gamma": 79.94}, "sites": [["W", "2i", 0.1637, 0.0872, 0.3302], ["W", "2i", 0.1667, 0.5834, 0.334], ["W", "2i", 0.4947, 0.7481, 0.9998], ["Mo", "1a", 0, 0, 0], ["Mo", "2i", 0.3305, 0.1693, 0.6694], ["Mo", "2i", 0.3344, 0.6683, 0.6653], ["Mn", "1c", 0, 0.5, 0]], "relaxed_in": "r²SCAN", "starting_structure": "a calculated one from the Alexandria database"}, "values": {"is_altermagnet": false, "largest_spin_moment_within_a_sphere_μB": 3.27}, "ground_state": {"method": "r²SCAN", "program": "dft", "energy_above_hull_meV_per_atom": 48, "magnetic_order": "antiferromagnetic"}, "notes_on_the_results": {"notes": ["It isn't an altermagnet, since a translation takes one spin's atoms to the other's, which makes the two spins' bands the same at every k-point. None of the orders that were searched is one."]}}